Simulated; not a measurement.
{"formula": "Ru2MnGa", "space_group": "Fm-3m", "property": "relaxed structure and ground state", "method": {"name": "revPBE", "program": "dft", "in_general": "The crystal is relaxed with density functional theory in a plane-wave PAW code, using revPBE, a GGA functional, with spin. DFT starts from a learned potential's guess (PET-MAD or PET-OMat) where that lies near the starting structure, and from the starting structure too where the guess goes far. A few collinear magnetic orders are tried wherever a moment survives, and the relaxation keeps the starting symmetry unless such an order lowers it. All this is at 0 K, for perfectly ordered crystals, without zero-point energy, spin–orbit coupling, a Hubbard U or long-range dispersion forces."}, "structure": {"cell": {"a": 6.017}, "sites": [["Ru", "8c", 0.25, 0.25, 0.25], ["Mn", "4a", 0, 0, 0], ["Ga", "4b", 0.5, 0.5, 0.5]], "relaxed_in": "revPBE", "starting_structure": "a calculated one from the Materials Cloud three-dimensional crystals database, as copied in the data set Massive Atomic Diversity", "before_relaxation": {"space_group": "Fm-3m", "cell": {"a": 5.913}, "sites": [["Ru", "8c", 0.25, 0.25, 0.25], ["Mn", "4a", 0, 0, 0], ["Ga", "4b", 0.5, 0.5, 0.5]]}}, "values": {"volume_Å3_per_atom": 13.62, "density_g_per_cm3": 9.96, "formation_energy_eV_per_atom": -0.254, "band_gap_eV": 0.0, "magnetic_order": "antiferromagnetic", "net_spin_moment_μB_per_formula_unit": 0.0, "largest_atomic_spin_moment_μB": 2.64}, "notes_on_the_results": {"notes": ["Relaxed Ru₂MnGa: space group Fm-3m, 4 atoms in the primitive cell, 13.62 Å³ per atom, 9.96 g/cm³", "Neighbours: Ru has 4 Mn at 2.61 Å, 4 Ga at 2.61 Å and 6 Ru at 3.01 Å. Mn has 8 Ru at 2.61 Å and 6 Ga at 3.01 Å. Ga has 8 Ru at 2.61 Å and 6 Mn at 3.01 Å.", "Formation energy: −0.254 eV per atom, from hcp Ru (space group P6_3/mmc), α-Mn (space group I-43m, taken as ferrimagnetic, unlike the real metal) and α-Ga (space group Cmce).", "Magnetism: antiferromagnetic, with no net moment. Spins are opposed in half of the Mn–Mn pairs at 4.25 Å and in all at 6.02 Å. The spins form alternating (111) layers, 3.5 Å apart. The moments within atomic spheres, whose radii are about 0.4 of each atom's shortest bond and so grow with it, are Ru ±0.04, Mn ±2.64 μB.", "This is the lowest state found from eight collinear starts. On the structure relaxed from parallel spins, rougher runs with fewer k-points give the states these energies in meV per Mn, by the share of Mn–Mn pairs that are opposed: this order (half at 4.26 Å and all at 6.02 Å), −35; 2/3 at 4.26 Å and 1/3 at 6.02 Å, −21; 2/3 at 4.26 Å and none at 6.02 Å, −18.0; parallel, 0. With each relaxed and with the full k-points, this state lies 36 meV per Mn below parallel spins. The list leaves out the state without moments, which lies at +1013.", "Band gap (revPBE): none, so it is a metal. The density of states at the Fermi level, averaged over about 0.1 eV, is 0.40 per eV per atom."]}, "run_times": {"this_calculation": ["revPBE single point, 10 runs: from 3 s (4 atoms, 8×8×8 k-mesh, light settings) to 35 s (8 atoms, 864 k-points, spin-polarised) on 4 vCPUs, summing to 1.7 min.", "revPBE relaxation, 2 runs (4 atoms, spin-polarised): 10 s (16×16×16 k-mesh, 2 steps) and 13 s (9×9×9 k-mesh, 5 steps) on 4 vCPUs.", "revPBE relaxation (8 atoms, 864 k-points, spin-polarised, 4 steps): 10 s on 16 vCPUs (AMD EPYC).", "revPBE single point (4 atoms, 8×8×8 k-mesh, spin-polarised, light settings): 3 s on 4 vCPUs (AMD EPYC).", "revPBE single point with band energies (8 atoms, 864 k-points, bands at 213 k-points, spin-polarised): 10 s on 16 vCPUs (AMD EPYC).", "Together these used 14 vCPU-minutes."]}}